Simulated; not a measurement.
{"formula": "CsTl2(CO3)2", "space_group": "P-1", "property": "orbital make-up of the electronic states", "method": {"name": "r²SCAN, with Löwdin's projections of the states", "program": "our DFT code", "known_error": "In our tests on 61 crystals, our DFT code and VASP agreed within 0.05 eV on a centre and 1 point on a share nine times in ten, but another choice of orbitals often changes a share by 10 to 60% of itself, and typically moves a centre by 0.1 eV, or by 0.3 for an early metal's d and 0.7 for a metal's p."}, "notes": ["Our DFT code projects the states on free atoms' orbitals, made orthogonal by Löwdin's method, and our own script averages over energy, so counts and shares are approximate.", "A shell's centre is the mean energy of the middle 80% of its filled states, over all its element's atoms, and its marks are the means around their 10% and 90% points. Its count includes its share of the bonds, so a formally empty shell has one too.", "What a shell has below the lowest energy that is counted, as in the 2s bands of N, O and F, is left out, so its count can be short.", "Energies are from the Fermi level, and states are counted down to −12 eV, or −17 for Cs 5p and Tl 6s. A shell may have gaps between its marks, so its centre is a mean and needn't be a level. Weight in a distant band can pull a mark far out, and the centre too.", "Densities of states are of both spins, and are converged to about 5%, except beside narrow peaks and in dips. Those at the Fermi level are averaged over about 0.1 eV, so beside a steep edge they take in its tail.", "The empty d shell of Cs isn't projected on, though those of Ca, Sr and Ba are. So the other atoms' figures take in part of that weight, and can read up to about a fifth higher than they would beside one of those three.", "The rest of the states lies in shells that aren't named, such as most elements' outer s, or in no orbital, as between the atoms. Most metals' empty p shells aren't projected on, so their neighbours' counts and shares take in part of that weight.", "These states are calculated without spin–orbit coupling, which would split Cs 5p and Tl 6p."], "structure": {"cell": {"a": 4.917, "b": 5.816, "c": 7.981, "alpha": 94.74, "beta": 104.88, "gamma": 113.14}, "sites": [["Cs", "1a", 0, 0, 0], ["Tl", "2i", 0.3549, 0.178, 0.5577], ["C", "2i", 0.0905, 0.5713, 0.7122], ["O", "2i", 0.1056, 0.3594, 0.7303], ["O", "2i", 0.1878, 0.431, 0.3396], ["O", "2i", 0.3275, 0.7828, 0.7455]], "relaxed_in": "r²SCAN", "starting_structure": "a calculated one from the Alexandria database"}, "values": {"filled_shells": {"Cs 5p": {"electrons_per_atom": 6.0, "centre_eV": -7.08, "lower_mark_eV": -7.6, "upper_mark_eV": -6.0}, "Tl 6s": {"electrons_per_atom": 1.5, "centre_eV": -3.85, "lower_mark_eV": -7.8, "upper_mark_eV": -0.5}, "Tl 6p": {"electrons_per_atom": 0.8, "centre_eV": -4.41, "lower_mark_eV": -8.5, "upper_mark_eV": -1.1}, "C 2p": {"electrons_per_atom": 1.4, "centre_eV": -6.36, "lower_mark_eV": -7.5, "upper_mark_eV": -5.3}, "O 2p": {"electrons_per_atom": 4.7, "centre_eV": -3.65, "lower_mark_eV": -7.7, "upper_mark_eV": -1.0}}, "states_at_the_fermi_level_per_eV_per_atom": 0.14, "mean_states_per_eV_per_atom_in_ranges_from_the_fermi_level": {"−1.5 to 0 eV": 0.36, "−0.3 to 0 eV": 0.21, "0 to 0.3 eV": 0.11, "0 to 1.5 eV": 0.061}, "shares_at_the_fermi_level_percent": {"O 2p": 54, "Tl 6s": 37, "Tl 6p": 5, "C 2p": 1, "the rest": 4}, "states_at_the_fermi_level_per_eV_per_atom_of_its_element": {"Tl 6s": 0.29, "Tl 6p": 0.041, "C 2p": 0.007, "O 2p": 0.14}}, "ground_state": {"method": "r²SCAN", "program": "our DFT code", "energy_above_hull_meV_per_atom": 50, "magnetic_order": "none"}, "notes_on_the_results": {"notes": ["Within 1.5 eV of the Fermi level the density of states, per eV and atom and averaged over about 0.1 eV, is highest (0.70) at −0.90 eV. It stays above half of that from −1.38 to −0.73 eV. Within 1.5 eV of the Fermi level it is lowest (0.000) at the upper end of that range.", "The remaining notes are on the crystal's structure and ground state.", "The ground state's Fermi level lies about 1.2 eV below a gap of about 2.3 eV, with 1 hole between them for every 11 atoms."]}, "run_times": {"this_property": ["Our DFT code, r²SCAN single point with density of states (11 atoms, 280 k-points, 1,755-point k-mesh for the density of states): 75 s on 16 vCPUs (Intel Xeon)."]}}